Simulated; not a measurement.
{"formula": "Ho(OH)2Cl", "space_group": "P2_1/m", "property": "lattice thermal conductivity", "of": {"temperature_K": 600}, "method": {"name": "the phonons' Boltzmann equation with three-phonon, four-phonon and isotope scattering, and wave-like tunnelling between branches, on forces from r²SCAN+rVV10", "program": "Our DFT code, phono3py 4.13 and FourPhonon 1.3, with our own scripts for the force constants", "known_error": "In our tests near 300 K, some in PBEsol, crystals that were too anharmonic for this method or had imaginary modes came out at 0.3 to 4 times the measured value."}, "notes": ["Wavevectors q are in the reciprocal axes of the conventional cell.", "Our tests of these vibrations against measurement had no crystal with a partly filled 4f shell in the core.", "The remaining notes are on the crystal's structure and ground state.", "Ho is calculated as trivalent, with its 4f electrons held in the core, so their moment and levels are left out. Its PAW file is pslibrary's, regenerated with an added f projector that was set by agreement with VASP.", "The gap in r²SCAN+rVV10 is usually too narrow, but the 4f levels that are left out, above all Pr's and Tb's, can really lie inside a wide gap, and make the real one narrower still."], "caution": "Some of these results are doubtful; see the notes after them.", "values": {"conductivity_W_per_m_K": null}, "structure": {"cell": {"a": 6.112, "b": 3.578, "c": 6.561, "beta": 106.97}, "sites": [["Ho", "2e", 0.2132, 0.25, 0.3863], ["O", "2e", 0.0506, 0.25, 0.6614], ["O", "2e", 0.6039, 0.25, 0.4095], ["H", "2e", 0.1496, 0.25, 0.8067], ["H", "2e", 0.6236, 0.25, 0.2683], ["Cl", "2e", 0.7321, 0.25, 0.9297]], "relaxed_in": "r²SCAN+rVV10", "starting_structure": "a measured one from the Crystallography Open Database"}, "ground_state": {"method": "r²SCAN+rVV10", "program": "our DFT code", "energy_above_hull_meV_per_atom": 0, "magnetic_order_without_4f_moments": "none"}, "notes_on_the_results": {"notes": ["The conductivity isn't settled, since the calculation gives its phonons a mean width of 23.8% of their frequencies, counting none as over 100%, which is too wide for the method, whose limit is 8%. That width may be the method's error, since the crystal has stiff bonds, with phonons up to 3717 cm⁻¹, and where such bonds swing, as in a molecular ion, this method can overstate four-phonon scattering. Without four-phonon scattering, whose calculated rates are unsure once they are so high, the mean width would be 3.3%. The fitted force constants give no imaginary phonon.", "Much of the heat would pass by tunnelling between modes, which this method overestimates in a crystal of weakly bound layers, chains or molecules. The solution itself came to 2.68 W/(m K), as a mean over directions. That and the figures below may be far off, and count as no values. In our tests, crystals that were too anharmonic mostly came out at 0.4 to 0.9 times their measured conductivities, but CuI at 4 times. The force constants were fitted to the forces in 118 randomly displaced supercells, with Born charges found by perturbation theory in our DFT code with r²SCAN.", "By direction, the solution came to 2.41 W/(m K) along a, 3.25 along b and 2.52 along c, and its principal values are 2.16, 2.64 and 3.25. The lowest lies 30° from the normal to b and c. The lowest isn't settled, since much of it is tunnelling between modes, which this method overestimates across weakly bound layers or chains.", "The heat capacity is 2.95 MJ/(m³ K). In displacements as large as classical thermal motion's, the cubic forces are 25% of the harmonic ones. The strongest bonds set that figure, which says little of a loosely held atom. Over all the modes, most of which carry little heat, the phonons' widths are on average 23.8% of their frequencies, and would be 3.3% without four-phonon scattering. Four-phonon collisions make 25% of the scattering of those that carry the heat.", "Half of the heat is carried by phonons below 57 cm⁻¹, and nine tenths below 165, in a spectrum that reaches 3717 and whose widest gap runs from 862 to 3681. Half is carried by free paths of over 8.7 nm, in modes that hold 1.1% of the heat capacity. Half is carried by phonons that are faster than 2.4 km/s, and half by those that live longer than 3.5 ps. These medians follow whichever modes still carry the heat, so more scattering can raise them.", "By frequency, in steps of 50 cm⁻¹ from zero, the shares of the heat are 43, 27, 16, 7, 0, 1 and 2%, with 4% above 350. By branch, counted from the lowest at each wavevector, the first 6 carry 18, 24, 30, 4, 5 and 5%, and the other 30 together 15%.", "These are the 8 modes with the largest shares of the heat on this mesh of 637 wavevectors, each with its number of equivalent wavevectors, its frequency, speed and lifetime, and their joint share: branch 3 at q = (0, 1/13, 0), ×2, 39 cm⁻¹, 5.3 km/s, 20 ps, 4.8%; branch 3 at q = (0, 0, 1/7), ×2, 31 cm⁻¹, 3.9 km/s, 22 ps, 3.0%; branch 3 at q = (1/7, 0, 0), ×2, 34 cm⁻¹, 4.2 km/s, 16 ps, 2.7%; branch 3 at q = (1/7, 0, −1/7), ×2, 42 cm⁻¹, 4.3 km/s, 13 ps, 2.3%; branch 2 at q = (1/7, 1/13, −1/7), ×4, 34 cm⁻¹, 2.9 km/s, 14 ps, 1.8%; branch 3 at q = (1/7, 1/13, 0), ×4, 54 cm⁻¹, 4.7 km/s, 4.8 ps, 1.7%; branch 1 at q = (1/7, 0, 0), ×2, 15 cm⁻¹, 2.6 km/s, 25 ps, 1.7%; branch 2 at q = (0, 1/13, 1/7), ×4, 28 cm⁻¹, 2.6 km/s, 16 ps, 1.6%. The modes nearest Γ also stand for the longer waves that the mesh misses, so their shares, and those of the lowest frequencies, depend on the mesh. The four-phonon rates are sampled at random, so the lifetime and share of a mode that is scattered mostly that way can be far off.", "It would be 37% higher without four-phonon scattering, the same with one isotope of each element, and 1% lower by relaxation times, which treat every collision as resisting the flow. Tunnelling between modes gives 29% of it, or 0.78 W/(m K), which is left out of the shares of the heat above. Our own correction for the longest sound waves, which phono3py's mesh samples poorly, gives 10% of the conductivity. In grains of 100 nm, whose walls scatter every phonon, it is 2.35 W/(m K), or 88% as much. That includes 0.78 W/(m K) of tunnelling, which was calculated again with the walls' scattering added to the modes' widths. Of the heat in those grains, tunnelling aside, half is carried below 68 cm⁻¹ and nine tenths below 172, and the lowest three branches carry 66%. Tunnelling isn't calculated again for the mean values without four-phonon scattering and with one isotope of each element, but is held at 0.78 W/(m K).", "By the fitted force constants, the lowest optical mode at Γ is 106 cm⁻¹, moving the atoms mostly along c, with 89% of its kinetic energy on Ho; and the lowest mode of the waves that double the cell, at q = (0, 0, 1/2), is 30 cm⁻¹, moving the atoms mostly along a, with 83% of its kinetic energy on Ho and 14% on O. Under 40 cm⁻¹ the fit can be off by tens of cm⁻¹, and can hide a weak instability. A mode can be low because its atoms are heavy, so these shares needn't show which atom is held most loosely.", "At 600 K its phonons are strongly damped. Heat then also shifts their frequencies, which is left out, and can change the value by a third or more. The widths and the four-phonon share may be too high, and the conductivity too low, since the crystal has stiff bonds, with phonons up to 3717 cm⁻¹, and where such bonds swing, as in a molecular ion, this method can overstate four-phonon scattering. The 4f levels of Ho, which scatter phonons and hold heat in a real crystal, are left out. Hydrogen's zero-point motion is large, and its effect on the force constants is left out. In our test, r²SCAN gave LiH 1.5 times its measured conductivity, and NaH 3 times a pressed pellet's.", "A separate calculation of its harmonic spectrum, by frozen waves, found no imaginary mode at its own wavevectors."]}, "run_times": {"this_property": ["Drawing of randomly displaced supercells: 2 s on 4 vCPUs (AMD EPYC).", "Our DFT code, r²SCAN+rVV10 single point, 60 runs: from 8 s (36 atoms, 2×2×2 k-mesh) to 19 s (60 atoms, 4 k-points) on 4 vCPUs (AMD EPYC), summing to 13 min.", "Our DFT code, r²SCAN+rVV10 single point, 62 runs: from 7 s (48 atoms, 2×2×2 k-mesh) to 13 s (60 atoms, 8 k-points) on 16 vCPUs, summing to 9.7 min.", "Our DFT code, r²SCAN DFPT permittivity and Born charges with their ground state (12 atoms, 72 k-points, 288-point k-mesh for the field's response in a reduced basis, 576-point k-mesh for the sum of the electric susceptibility): 62 s on 16 vCPUs (AMD EPYC).", "phono3py and FourPhonon, phonon Boltzmann transport with three-phonon scattering and randomly sampled four-phonon processes, after a fit of force constants to given forces (12 atoms, 637 three-phonon q-points): 3.9 min on 16 vCPUs (AMD EPYC).", "Together these used 4.8 vCPU-hours."]}}